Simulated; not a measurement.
{"series": "Knocking Mo, kicked with all its shared ligands, off bare Mo(110), along the normal, after a modification (added Cl)", "what_changes": "the coverage, and with it the site", "about": "These values are gathered from the members' own records, and the series may have further members that aren't given here. A pair of members is compared in the methods that have both. The methods disagree on it if two put it in opposite orders, each by more than any stated margin, and it's otherwise too close to tell if one is within that margin. Signs are counted likewise. A percentage is null where the mean size is within the margin. Agreement between methods doesn't show that they're right.", "quantities": [{"quantity": "the least kick that takes it off, in eV", "methods_and_checks": ["Molecular dynamics in r²SCAN in VASP, on few k-points, with each threshold found to within 3%. Where surfaces are compared, each has one site, chosen for its few bonds to the host, and beside a foreign atom if any is. It needn't be the easiest site. A group's atoms all get the same velocity, and the threshold for a recoil of just one of them could be quite different. A sample was searched again in other functionals. Three thresholds in r²SCAN were checked against electron-beam damage. A threshold's largest part is the energy to free an atom, which was checked by 24 elements' cohesive energies, without zero-point or spin–orbit terms. In r²SCAN those are a mean of 0.36 eV (6%) off, and the differences between elements 0.51 eV (25%), of which 94% have the right sign. The three thresholds meet the marks that were set beforehand, but those differences miss theirs, of 20%, so a comparison between elemental solids is rough."], "members": [{"member": "4 in the cell, or 4.8 per nm²: MoCl₂ from atom 52, with 14 bonds to Mo", "r²SCAN": 9.6}, {"member": "6 in the cell, or 7.2 per nm²: MoCl₂ from atom 37, with 14 bonds to Mo", "note": "Its own record lists doubts.", "r²SCAN": 9.46}]}, {"quantity": "the frozen removal energy, in eV", "methods_and_checks": ["In VASP, on few k-points. The energy to take the kicked atoms far away with every atom frozen, theirs and the slab's, as single points on the r²SCAN structure. The slab and the free atoms are each neutral, and each the lowest that a few starting spins led to. The other methods start from r²SCAN's electronic states, and only rVV10 has long-range dispersion. Nothing relaxes, so it's more than a desorption energy. It can't be measured."], "members": [{"member": "4 in the cell, or 4.8 per nm²: MoCl₂ from atom 52, with 14 bonds to Mo", "r²SCAN": 10.2, "r²SCAN+rVV10": 10.91, "PBEsol": 11.65, "RPBE": 8.81}, {"member": "6 in the cell, or 7.2 per nm²: MoCl₂ from atom 37, with 14 bonds to Mo", "note": "Its own record lists doubts.", "r²SCAN": 10.29, "r²SCAN+rVV10": 11.04, "PBEsol": 11.77, "RPBE": 8.84}], "agreement": {"margin": 0.1, "all methods": {"on_each_member's_sign": {"agree": 2, "disagree": 0}, "on_each_pair's_order": {"agree": 0, "disagree": 0, "too_close_to_tell": 1}}, "r²SCAN+rVV10 against r²SCAN": {"on_each_member's_sign": {"agree": 2, "disagree": 0}, "on_each_pair's_order": {"agree": 0, "disagree": 0, "too_close_to_tell": 1}, "mean_difference": 0.73, "mean_absolute_difference_as_percent_of_the_mean_size": 7.1, "mean_absolute_difference_in_changes_between_members_as_percent_of_their_mean_size": null}, "PBEsol against r²SCAN": {"on_each_member's_sign": {"agree": 2, "disagree": 0}, "on_each_pair's_order": {"agree": 0, "disagree": 0, "too_close_to_tell": 1}, "mean_difference": 1.47, "mean_absolute_difference_as_percent_of_the_mean_size": 14.3, "mean_absolute_difference_in_changes_between_members_as_percent_of_their_mean_size": null}, "RPBE against r²SCAN": {"on_each_member's_sign": {"agree": 2, "disagree": 0}, "on_each_pair's_order": {"agree": 0, "disagree": 0, "too_close_to_tell": 1}, "mean_difference": -1.42, "mean_absolute_difference_as_percent_of_the_mean_size": 13.9, "mean_absolute_difference_in_changes_between_members_as_percent_of_their_mean_size": null}}}]}